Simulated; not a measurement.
{"formula": "Rb2NaLiTe2", "space_group": "Ibam", "property": "spin–orbit splittings at the band edges", "method": {"name": "r²SCAN with spin–orbit coupling", "program": "dft", "known_error": "In our tests on 11 semiconductors with no atom heavier than tellurium, r²SCAN's split-off energies were typically 5% under the measured ones (in Carrier and Wei, arXiv:cond-mat/0403409), while its gaps are usually too narrow, and its spin splittings have had only one test against measurement (Sakano et al., arXiv:1205.3005)."}, "notes": ["The bands, and so the gap, were made self-consistent with spin–orbit coupling, with no atom moved.", "The crystal has an inversion, which with time reversal keeps every level twofold, so no band's spins are split.", "Coordinates of k are in the reciprocal axes of the conventional cell.", "The remaining notes are on the crystal's structure and ground state.", "The gap in r²SCAN+rVV10 is typically 20 to 30% too narrow, by our tests.", "With spin–orbit coupling a gap in r²SCAN+rVV10 is usually too narrow, so it needn't be nearer the real one than the gap without."], "structure": {"cell": {"a": 7.17, "b": 16.059, "c": 7.134}, "sites": [["Rb", "8j", 0.2463, 0.1697, 0], ["Na", "4a", 0, 0, 0.25], ["Li", "4b", 0.5, 0, 0.25], ["Te", "8j", 0.2314, 0.3997, 0]], "relaxed_in": "r²SCAN+rVV10", "starting_structure": "a calculated one from the Alexandria database"}, "values": {"r²SCAN_gap_without_the_coupling_eV": 2.77, "r²SCAN_gap_with_the_coupling_eV": 2.53, "valence_top_at": "zone-boundary point k = (0, 1, 0)", "conduction_bottom_at": "Γ", "valence_spin_splitting_meV": 0, "valence_spin_splitting_coefficient_α_eV_Å": 0, "conduction_spin_splitting_meV": 0, "conduction_spin_splitting_coefficient_α_eV_Å": 0}, "ground_state": {"method": "r²SCAN+rVV10", "program": "dft", "energy_above_hull_meV_per_atom": 8, "magnetic_order": "none"}, "notes_on_the_results": {"notes": ["Without the coupling, neither edge is a threefold level that lies clear of the other bands, so no split-off energy is given."]}, "run_times": {"this_property": ["r²SCAN single point, 2 runs (12 atoms): 12 s (32 k-points) and 27 s (120 k-points) on 4 vCPUs (Intel Xeon).", "r²SCAN single point with band energies, 2 runs (12 atoms, 32 k-points): 18 s (bands at 8 k-points) and 22 s (bands at 30 k-points) on 4 vCPUs (Intel Xeon).", "r²SCAN+SOC single point with band energies (12 atoms, 32 k-points, with a search for the band edges over many further k-points): 17 s on 16 vCPUs (Intel Xeon).", "Together these used 9.8 vCPU-minutes."]}}